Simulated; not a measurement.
{"formula": "ScTi3Sn2N2", "space_group": "P3m1", "property": "electric field gradients and quadrupole couplings", "method": {"name": "r²SCAN", "program": "dft", "known_error": "In our tests on 74 crystals, 83 quadrupole couplings of various elements lay typically 10% from the measured ones, and within 25% four times in five, though small ones can be far off."}, "notes": ["The gradients are for atoms at rest. Vzz is the tensor's principal value of largest size. A coupling is the size of eQVzz/h, for the isotope's tabulated quadrupole moment Q (Stone, IAEA, INDC(NDS)-0833, 2021). A site's number counts its element's sites in the structure's order.", "Spin–orbit coupling is left out, which can move the gradients at and beside Sn. In our tests it moved some heavy elements' by next to nothing, and Bi's in Bi₂Se₃ by over half."], "values": {"sites": {"Sc": {"Vzz_1e21_V_per_m2": 1.38, "asymmetry": 0.0, "Vzz_axis": "along c", "isotope": "45Sc", "quadrupole_coupling_size_MHz": 7.32, "highest_NQR_line_MHz": 1.57}, "Ti1": {"Vzz_1e21_V_per_m2": 1.74, "asymmetry": 0.0, "isotope": "49Ti", "quadrupole_coupling_size_MHz": 10.4, "highest_NQR_line_MHz": 2.23}, "Ti2": {"Vzz_1e21_V_per_m2": 2.02, "asymmetry": 0.0, "isotope": "49Ti", "quadrupole_coupling_size_MHz": 12.1, "highest_NQR_line_MHz": 2.59}, "Ti3": {"Vzz_1e21_V_per_m2": 1.18, "asymmetry": 0.0, "isotope": "49Ti", "quadrupole_coupling_size_MHz": 7.02, "highest_NQR_line_MHz": 1.5}, "Sn1": {"Vzz_1e21_V_per_m2": -28.6, "asymmetry": 0.0}, "Sn2": {"Vzz_1e21_V_per_m2": -29.2, "asymmetry": 0.0}, "N1": {"Vzz_1e21_V_per_m2": -0.39, "asymmetry": 0.0, "isotope": "14N", "quadrupole_coupling_size_MHz": 0.193, "highest_NQR_line_MHz": 0.145}, "N2": {"Vzz_1e21_V_per_m2": -0.21, "asymmetry": 0.0, "isotope": "14N", "quadrupole_coupling_size_MHz": 0.101, "highest_NQR_line_MHz": 0.076}}}, "structure": {"cell": {"a": 3.182, "c": 13.685}, "sites": [["Sc", "1a", 0, 0, 0], ["Ti", "1a", 0, 0, 0.3475], ["Ti", "1b", "1/3", "2/3", 0.4988], ["Ti", "1b", "1/3", "2/3", 0.8329], ["Sn", "1a", 0, 0, 0.6669], ["Sn", "1b", "1/3", "2/3", 0.1792], ["N", "1c", "2/3", "1/3", 0.4228], ["N", "1c", "2/3", "1/3", 0.9123]], "relaxed_in": "r²SCAN", "starting_structure": "a calculated one from the Open Quantum Materials Database"}, "ground_state": {"method": "r²SCAN", "program": "dft", "energy_above_hull_meV_per_atom": 36, "magnetic_order": "none"}, "notes_on_the_results": {"notes": ["At Ti1, Ti2, Ti3, Sn1, Sn2, N1 and N2, a coarser mesh of k-points may change the gradient by up to a quarter, or by 0.04 × 10²¹ V/m² where it is small."]}, "run_times": {"this_property": ["r²SCAN single point with electric field gradients, 2 runs (8 atoms): 16 s (2,000 k-points) and 25 s (3,528 k-points) on 16 vCPUs (AMD EPYC)."]}}